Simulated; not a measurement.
{"formula": "LiNdTiO4", "space_group": "P4/nmm", "property": "orbital make-up of the electronic states", "method": {"name": "r²SCAN, with Löwdin's projections of the states", "program": "our DFT code", "known_error": "In our tests on 61 crystals, our DFT code and VASP agreed within 0.05 eV on a centre and 1 point on a share nine times in ten, but another choice of orbitals often changes a share by 10 to 60% of itself, and typically moves a centre by 0.1 eV, or by 0.3 for an early metal's d and 0.7 for a metal's p."}, "notes": ["Our DFT code projects the states on free atoms' orbitals, made orthogonal by Löwdin's method, and our own script averages over energy, so counts and shares are approximate.", "A shell's centre is the mean energy of the middle 80% of its filled states, over all its element's atoms, and its marks are the means around their 10% and 90% points. Its count includes its share of the bonds, so a formally empty shell has one too.", "What a shell has below the lowest energy that is counted, as in the 2s bands of N, O and F, is left out, so its count can be short.", "Energies are from the valence-band top, and states are counted down to −12 eV. A shell may have gaps between its marks, so its centre is a mean and needn't be a level. Weight in a distant band can pull a mark far out, and the centre too.", "The shares of the highest filled and the lowest empty state are means over any states that are degenerate with them. Those within 0.3 eV can differ, since a flatter band nearby can outweigh that state.", "The rest of the states lies in shells that aren't named, such as most elements' outer s, or in no orbital, as between the atoms. Most metals' empty p shells aren't projected on, so their neighbours' counts and shares take in part of that weight.", "The d shell of Nd is wide enough to take in part of the neighbours' states, so its weight in the filled states can be too high.", "The remaining notes are on the crystal's structure and ground state.", "Nd is calculated as trivalent, with its 4f electrons held in the core, so their moment and levels are left out. Its PAW file is pslibrary's, regenerated with an added f projector that was set by agreement with VASP.", "The gap in r²SCAN is usually too narrow, but the 4f levels that are left out, above all Pr's and Tb's, can really lie inside a wide gap, and make the real one narrower still."], "structure": {"origin_choice": 2, "cell": {"a": 3.712, "c": 12.152}, "sites": [["Li", "2a", 0.75, 0.25, 0], ["Nd", "2c", 0.25, 0.25, 0.3833], ["Ti", "2c", 0.25, 0.25, 0.7925], ["O", "2c", 0.25, 0.25, 0.576], ["O", "2c", 0.25, 0.25, 0.939], ["O", "4f", 0.75, 0.25, 0.2485]], "relaxed_in": "r²SCAN", "starting_structure": "a calculated one from the Materials Project"}, "values": {"filled_shells": {"Nd 5d": {"electrons_per_atom": 1.2, "centre_eV": -2.14, "lower_mark_eV": -3.9, "upper_mark_eV": -0.7}, "Ti 3d": {"electrons_per_atom": 2.0, "centre_eV": -3.34, "lower_mark_eV": -4.2, "upper_mark_eV": -1.8}, "O 2p": {"electrons_per_atom": 4.9, "centre_eV": -2.1, "lower_mark_eV": -3.9, "upper_mark_eV": -0.5}}, "shares_within_0.3_eV_of_the_valence_band_top_percent": {"O 2p": 94, "Nd 5d": 2, "Ti 3d": 1, "the rest": 3}, "shares_within_0.3_eV_of_the_conduction_band_bottom_percent": {"Ti 3d": 95, "O 2p": 3, "Nd 5d": 2}, "shares_of_the_highest_filled_state_percent": {"O 2p": 96, "Nd 5d": 3}, "shares_of_the_lowest_empty_state_percent": {"Ti 3d": 98, "Nd 5d": 2}}, "ground_state": {"method": "r²SCAN", "program": "our DFT code", "energy_above_hull_meV_per_atom": 14, "magnetic_order_without_4f_moments": "none"}, "run_times": {"this_property": ["Our DFT code, r²SCAN single point with density of states (14 atoms, 147 k-points, 1,125-point k-mesh for the density of states): 10 s on 16 vCPUs (AMD EPYC)."]}}